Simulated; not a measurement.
{"formula": "Ca2ScSbO6", "space_group": "P2_1/c", "property": "lattice thermal conductivity", "of": {"temperature_K": 300}, "method": {"name": "the phonons' Boltzmann equation with three-phonon, four-phonon and isotope scattering, and wave-like tunnelling between branches, on forces from r²SCAN", "program": "The DFT code, phono3py 4.13 and FourPhonon 1.3, with our own scripts for the force constants", "known_error": "In our test of r²SCAN near 300 K on 44 crystals that are bonded in three dimensions, it lay typically 13% above single crystals' measured values and 50% above polycrystals', and one in ten was off by a factor of 2."}, "notes": ["The crystal is taken as perfectly ordered, and any mixing of its elements on one kind of site, as in a solid solution, would usually lower the conductivity, and greatly if their masses differ widely.", "The conductivity is a mean over directions, for the perfect lattice as it is at 0 K, whether or not that survives to this temperature.", "The force constants were fitted to the forces in 70 randomly displaced supercells, with Born charges found by perturbation theory with r²SCAN.", "The strongest bonds set the cubic forces' share, which says little of a loosely held atom.", "The carriers' medians are weighted by the heat that each mode carries, and that of the free path needn't be the product of the other two. These medians follow whichever modes still carry the heat, so more scattering can raise them.", "Branches are counted from the lowest at each wavevector.", "The phonons' mesh has 315 wavevectors, and a listed mode's share of the heat is that of all its equivalent wavevectors together. The modes nearest Γ also stand for the longer waves that the mesh misses, so their shares, and those of the lowest frequencies, depend on the mesh.", "Tunnelling between branches is in the conductivity, and is left out of the shares of the heat and of the medians.", "The grains' walls are taken to scatter every phonon. The values by axis within one grain have the bulk crystal's tunnelling.", "An element's sites are numbered in the order in which the structure lists them.", "Wavevectors q are in the reciprocal axes of the conventional cell.", "The values leave out spin–orbit coupling.", "The remaining notes are on the crystal's structure and ground state.", "The gap in r²SCAN is typically 20 to 30% too narrow, by our tests."], "structure": {"cell": {"a": 5.49, "b": 5.643, "c": 9.582, "beta": 124.96}, "sites": [["Ca", "4e", 0.2624, 0.05, 0.7497], ["Sc", "2a", 0, 0, 0], ["Sb", "2d", 0.5, 0, 0.5], ["O", "4e", 0.1615, 0.0329, 0.2574], ["O", "4e", 0.2583, 0.6974, 0.049], ["O", "4e", 0.3582, 0.211, 0.0519]], "relaxed_in": "r²SCAN", "starting_structure": "a calculated one from the Materials Project"}, "values": {"conductivity_W_per_m_K": 6.9, "conductivity_by_axis_W_per_m_K": {"a": 6.7, "b": 6.7, "c": 7.2}, "principal_conductivities_W_per_m_K": [6.7, 6.7, 7.4], "isotopically_pure_conductivity_W_per_m_K": 6.9, "conductivity_in_100_nm_grains_W_per_m_K": 4.7, "conductivity_by_axis_within_one_100_nm_grain_W_per_m_K": {"a": 4.5, "b": 4.6, "c": 4.9}, "frequency_below_which_heat_is_carried_in_100_nm_grains_cm-1": {"50%": 95, "90%": 267}, "percent_of_heat_by_the_lowest_three_branches_in_100_nm_grains": 66, "lattice_thermal_diffusivity_mm2_per_s": 2.6, "isochoric_heat_capacity_MJ_per_m3_K": 2.65, "heat_carriers": {"median_free_path_nm": 44, "median_speed_km_per_s": 3.9, "median_lifetime_ps": 9.1, "percent_of_heat_capacity_that_carries_half_the_heat": 0.59}, "frequency_below_which_heat_is_carried_cm-1": {"50%": 83, "90%": 202}, "percent_of_heat_by_frequency_cm-1": {"0 to 50": 17, "50 to 100": 50, "100 to 150": 17, "150 to 200": 5, "200 to 250": 3, "250 to 300": 2, "over 300": 5}, "percent_of_heat_by_branch": {"1": 27, "2": 23, "3": 27, "4": 4, "5": 2, "6": 0, "7 to 60": 16}, "modes_that_carry_the_most_heat": [{"branch": 3, "at": "q = (0, 1/7, 0)", "equivalent_wavevectors": 2, "frequency_cm-1": 66, "speed_km_per_s": 7.5, "lifetime_ps": 17, "percent_of_heat": 3.3}, {"branch": 3, "at": "q = (1/9, 0, 0)", "equivalent_wavevectors": 2, "frequency_cm-1": 62, "speed_km_per_s": 7.3, "lifetime_ps": 21, "percent_of_heat": 3.2}, {"branch": 3, "at": "q = (0, 1/7, 1/5)", "equivalent_wavevectors": 4, "frequency_cm-1": 94, "speed_km_per_s": 7.4, "lifetime_ps": 11, "percent_of_heat": 3.2}, {"branch": 3, "at": "q = (1/9, 0, −1/5)", "equivalent_wavevectors": 2, "frequency_cm-1": 58, "speed_km_per_s": 7.4, "lifetime_ps": 20, "percent_of_heat": 3.0}, {"branch": 3, "at": "q = (1/9, 1/7, −1/5)", "equivalent_wavevectors": 4, "frequency_cm-1": 89, "speed_km_per_s": 7.2, "lifetime_ps": 10, "percent_of_heat": 2.8}, {"branch": 3, "at": "q = (0, 0, 1/5)", "equivalent_wavevectors": 2, "frequency_cm-1": 66, "speed_km_per_s": 7.5, "lifetime_ps": 16, "percent_of_heat": 2.7}, {"branch": 1, "at": "q = (1/9, 0, −1/5)", "equivalent_wavevectors": 2, "frequency_cm-1": 34, "speed_km_per_s": 4.3, "lifetime_ps": 44, "percent_of_heat": 2.3}, {"branch": 3, "at": "q = (1/9, 1/7, 0)", "equivalent_wavevectors": 4, "frequency_cm-1": 91, "speed_km_per_s": 7.1, "lifetime_ps": 8.8, "percent_of_heat": 2.3}], "heat_capacity_weighted_anharmonic_linewidth_percent_of_frequency": 1.8, "cubic_forces_at_classical_thermal_displacements_percent_of_harmonic": 15, "four_phonon_percent_of_heat_carrying_phonons_scattering": 9, "tunnelling_percent_of_conductivity": 8}, "ground_state": {"method": "r²SCAN", "program": "dft", "energy_above_hull_meV_per_atom": 0, "magnetic_order": "none"}, "notes_on_the_results": {"notes": ["The direction of the lowest principal value lies 2° from a.", "The conductivity would be 11% higher without four-phonon scattering, and unchanged in the relaxation-time approximation.", "Our own correction for the longest sound waves, which phono3py's mesh samples poorly, gives 17% of the conductivity.", "Tunnelling isn't calculated again for the mean values without four-phonon scattering, with one isotope of each element and in grains, but is held at 0.54 W/(m K).", "By the fitted force constants, the lowest optical mode at Γ is 115 cm⁻¹, with 43% of its kinetic energy on Sb, 30% on O (17% on O2 and 12% on O3) and 22% on Ca; and the lowest mode of the waves that double the cell, at q = (0, 0, 1/2), is 83 cm⁻¹, moving the atoms mostly along a, with 38% of its kinetic energy on Sb, 29% on O (11% on O2 and 11% on O3), 21% on Ca and 12% on Sc.", "A separate calculation of its harmonic spectrum, by frozen waves, found no imaginary mode at its own wavevectors."]}, "run_times": {"this_property": ["Drawing of randomly displaced supercells: 3 s on 4 vCPUs (Intel Xeon).", "r²SCAN single point, 68 runs: from 6 s (80 atoms, 4 k-points) to 29 s (100 atoms, 2×2×2 k-mesh) on 16 vCPUs (AMD EPYC), summing to 16 min.", "r²SCAN single point, 6 runs (60 atoms, 6 k-points): 20 to 25 s each on 4 vCPUs (AMD EPYC), summing to 2.2 min.", "r²SCAN DFPT permittivity and Born charges with their ground state (20 atoms, 36 k-points, further k-points of its own for the field's response): 17 s on 16 vCPUs (AMD EPYC).", "phono3py and FourPhonon, phonon Boltzmann transport with three-phonon scattering and randomly sampled four-phonon processes, after a fit of force constants to given forces (20 atoms, 315 three-phonon q-points): 6.1 min on 16 vCPUs (AMD EPYC).", "Together these used 6.1 vCPU-hours."]}}